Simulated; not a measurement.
{"material": "amorphous SiO₂/largely crystalline HfO₂ with an oxide layer of 75% C and 25% Ag", "family": "dipole layers between amorphous silica and largely crystalline hafnia", "design": {"dopant": "C", "codopant": "Ag", "share": 25}, "added_cations_1e14_per_cm2": {"Ag": 1.81, "C": 5.44}, "method": "Learned potentials made this structure. NEP89 quenched the two films, and PET-MAD relaxed them, and then, with every mass set to 25 u, melted the middle of the stack at 5000 K, held it at 3200 K for 4.5 ps, cooled it to 1400 K in 9 ps and then to 100 K, and relaxed it. r²SCAN at 500 eV (PAW, Γ point, dipole correction) then relaxed it for up to 12 steps, towards 0.12 eV/Å. Atoms tagged 0 stayed where the potentials put them, and those tagged 2 moved as one body. The undoped stacks' and crystalline oxides' values were calculated beforehand in the DFT code, with the same PAW files. A threshold shift is the vacuum step of a blank, which is the same stack with a layer of HfO₂, less this stack's. In trials with C alone, no chain of bonds joined the silica to the hafnia in 12 of 16 cells. The shift of such a cell is that of two separate faces with the oxide between them, and not of a bonded gate stack. About half of the carbon was free CO₂.", "check_against_measurements": "This method missed its check: for six elements, differences between mean shifts were 0.32 V off, where 0.25 was allowed and predicting no change gives 0.44. That supports a large change's direction, and not its size. The other quantities are unchecked. No measured shift was compared for Ag. No measured shift was compared for C.", "limits": "There is no silicon channel, gate metal or fixed charge, and the layer was put at the interface by hand. The potentials have no explicit long-range electrostatics. PET-MAD's energies favour large dipoles more than r²SCAN's do, so it probably exaggerates differences between layers. The slab's free faces can set its gap. The melt's height is fixed by an assumed volume for each oxide, which the added thickness mostly repeats.", "note": "This is one small glass. Its step scatters from glass to glass by 0.6 to 1.2 V, depending on the layer, so only the mean of many is a prediction. A state's shares are as the DFT code divides it among the atoms, and another division would give other shares.", "zero_of_the_shifts": "The blank only adds HfO₂ to HfO₂, which should shift nothing, yet its vacuum step lies 0.26 ± 0.05 V from that of the stack with no layer, for an unknown cause. So the zero of these shifts is unsure by about that much, and those from the blank were mostly more negative than the measured ones.", "threshold_shift_of_all_cells_V": {"mean": -0.97, "standard_error": 0.121, "cells": 117, "mean_from_the_stack_with_no_layer": -0.696}, "r2SCAN": {"vacuum_step_hafnia_less_silica_eV": -1.166, "slab_gap_eV": 3.533, "highest_filled_state_shares": {"O": 0.29, "Si": 0.01, "Hf": 0.01, "C": 0.01, "Ag": 0.68}, "lowest_empty_state_shares": {"O": 0.39, "Si": 0.0, "Hf": 0.6, "C": 0.0, "Ag": 0.0}, "threshold_shift_V": 0.399, "largest_force_left_eV_per_angstrom": 0.964, "dopants": {"Ag": {"effective_coordination_number": 2.96, "oxygen_bond_angstrom": 2.285, "share_of_its_oxygens_on_Si": 0.5, "share_of_its_oxygens_on_Hf": 0.17}, "C": {"effective_coordination_number": 2.25, "oxygen_bond_angstrom": 1.2, "share_of_its_oxygens_on_Si": 0.0, "share_of_its_oxygens_on_Hf": 0.36}}, "Si_O_Si_bridges": 47, "oxygens_on_one_Si": 2, "O_O_bonds": 0}, "structure_from_the_learned_potentials": {"cell_angstrom": [10.5, 10.5, 30.0], "elements": "O Si Si O O Si Si O O Si O O O O O O Si Si O O O O O Si O O O O O Si O O Si Si Si O O O O O Si O Si O O Si O Si O O O O O O Si Si Si O Si O Si O O O O O Si Si Si O O O O O Hf O O O O O Hf O Hf O Hf O O O O Hf O O O O O Hf O Hf Hf O Hf O O Hf Hf O O O O Hf O O Hf O O Hf Hf O Hf Hf O Hf Hf O O O Hf O O O O Hf O Hf O O Hf Hf O O O O O O C O C C O O O O Ag O C C O O O C O O O Ag O", "tags": "100010010110110111110011000011111010011100101100100110011100101100100111222212212121221211222221122221211212112212211212111111212112211222111111111111111111111111111", "positions_angstrom": [[0.859, 3.952, 10.536], [0.858, 0.258, 6.63], [0.683, 7.931, 6.282], [0.767, 7.976, 7.912], [6.876, 2.271, 12.957], [5.648, 7.048, 6.536], [1.409, 3.101, 6.695], [4.322, 6.151, 12.429], [6.904, 7.275, 5.484], [2.984, 1.569, 12.015], [0.203, 9.416, 12.17], [8.52, 2.298, 8.157], [4.462, 2.176, 11.831], [5.679, 0.056, 11.941], [2.857, 6.079, 8.002], [2.683, 10.491, 12.336], [2.703, 6.346, 12.235], [5.997, 1.652, 11.801], [8.951, 7.571, 11.28], [1.937, 8.981, 10.24], [10.346, 3.455, 6.437], [1.143, 9.414, 5.748], [2.373, 2.472, 13.208], [9.446, 9.098, 11.18], [4.306, 6.373, 5.881], [8.108, 4.556, 6.936], [7.948, 8.412, 7.569], [8.141, 2.042, 5.684], [8.095, 9.89, 11.53], [7.774, 2.67, 9.578], [9.337, 5.173, 11.674], [2.341, 6.268, 10.65], [5.474, 6.586, 11.371], [8.178, 8.204, 5.948], [6.555, 9.478, 11.173], [1.36, 10.481, 8.153], [1.685, 6.778, 5.754], [2.27, 1.806, 10.572], [6.39, 9.415, 9.563], [2.284, 7.866, 12.657], [8.206, 0.493, 6.238], [6.148, 6.028, 7.685], [10.056, 3.757, 11.45], [6.993, 0.261, 7.333], [1.509, 3.853, 15.279], [1.808, 9.207, 11.859], [1.627, 2.932, 8.282], [8.802, 3.104, 6.761], [9.942, 9.423, 9.676], [5.395, 8.51, 7.266], [6.852, 3.969, 9.187], [8.984, 2.832, 10.673], [4.799, 6.4, 9.9], [9.749, 0.4, 6.752], [2.838, 5.842, 6.408], [2.064, 3.187, 9.781], [8.355, 6.15, 10.87], [6.874, 5.771, 11.452], [6.639, 9.308, 8.001], [1.596, 1.596, 6.062], [1.476, 3.735, 13.686], [2.412, 4.269, 6.122], [5.958, 8.08, 11.702], [6.692, 1.726, 10.3], [9.667, 7.594, 5.759], [8.064, 9.692, 5.243], [3.366, 5.734, 9.505], [0.899, 9.18, 9.003], [7.376, 5.182, 8.253], [8.368, 6.017, 9.248], [0.012, 3.386, 12.978], [3.391, 4.122, 9.716], [4.579, 6.606, 22.946], [4.249, 8.356, 24.756], [3.1, 10.106, 24.331], [7.058, 4.856, 24.71], [5.6, 6.293, 19.096], [9.502, 8.359, 24.754], [7.1, 10.11, 22.751], [8.294, 4.604, 20.294], [0.437, 1.356, 23.224], [3.272, 5.022, 21.018], [5.693, 4.856, 23.232], [6.343, 8.388, 21.028], [3.103, 3.106, 24.328], [1.806, 4.862, 24.707], [9.644, 7.332, 14.986], [7.106, 6.6, 22.749], [3.609, 2.73, 19.887], [7.086, 10.229, 20.636], [4.576, 3.106, 22.938], [4.575, 10.109, 22.946], [9.828, 6.61, 22.941], [1.804, 1.356, 24.697], [9.501, 4.862, 24.757], [2.162, 9.917, 20.584], [3.04, 8.147, 20.463], [8.356, 6.607, 24.334], [5.692, 1.359, 23.235], [9.499, 1.352, 24.752], [8.355, 3.108, 24.339], [3.915, 7.687, 15.463], [1.851, 3.11, 22.744], [1.918, 3.333, 20.623], [4.506, 4.643, 19.282], [7.107, 3.107, 22.752], [4.225, 4.318, 17.256], [9.827, 3.11, 22.948], [0.942, 1.35, 21.027], [10.013, 1.232, 19.435], [9.821, 10.107, 22.936], [7.06, 8.356, 24.702], [9.927, 5.026, 19.282], [1.851, 10.104, 22.743], [1.856, 6.606, 22.744], [7.033, 3.042, 20.639], [6.941, 6.482, 20.473], [4.246, 1.361, 24.756], [2.427, 3.74, 17.072], [3.103, 6.606, 24.332], [6.988, 9.072, 14.28], [4.477, 1.492, 18.519], [2.031, 6.502, 20.589], [2.061, 6.57, 16.291], [8.641, 6.946, 19.457], [1.609, 9.643, 15.213], [0.442, 4.861, 23.229], [0.55, 4.955, 21.084], [1.808, 8.358, 24.701], [5.886, 4.75, 21.123], [0.509, 8.327, 21.09], [8.355, 10.106, 24.333], [7.057, 1.361, 24.711], [10.08, 8.374, 19.334], [0.783, 10.079, 19.04], [4.248, 4.852, 24.751], [0.441, 8.36, 23.226], [5.689, 8.358, 23.232], [8.777, 9.868, 19.638], [5.921, 1.316, 21.146], [2.277, 4.773, 18.86], [0.384, 3.104, 19.251], [9.978, 8.43, 16.992], [8.472, 1.602, 20.638], [0.985, 0.119, 15.291], [1.975, 5.187, 13.084], [9.812, 7.868, 15.984], [6.513, 10.449, 17.461], [9.038, 2.038, 17.802], [0.332, 1.068, 15.377], [8.304, 3.002, 15.953], [3.63, 0.149, 19.626], [6.429, 1.39, 14.859], [9.314, 4.268, 17.484], [8.874, 3.097, 17.042], [2.992, 7.136, 15.877], [0.652, 6.681, 18.986], [2.903, 1.884, 17.348], [5.683, 0.735, 16.797], [6.813, 7.951, 14.512], [7.386, 9.746, 17.02], [6.676, 6.821, 14.731], [5.915, 3.056, 18.979], [8.053, 3.959, 13.885], [6.2, 0.054, 18.775]]}, "structure_after_r2SCAN": {"cell_angstrom": [10.5, 10.5, 30.0], "elements": "O Si Si O O Si Si O O Si O O O O O O Si Si O O O O O Si O O O O O Si O O Si Si Si O O O O O Si O Si O O Si O Si O O O O O O Si Si Si O Si O Si O O O O O Si Si Si O O O O O Hf O O O O O Hf O Hf O Hf O O O O Hf O O O O O Hf O Hf Hf O Hf O O Hf Hf O O O O Hf O O Hf O O Hf Hf O Hf Hf O Hf Hf O O O Hf O O O O Hf O Hf O O Hf Hf O O O O O O C O C C O O O O Ag O C C O O O C O O O Ag O", "tags": "100010010110110111110011000011111010011100101100100110011100101100100111222212212121221211222221122221211212112212211212111111212112211222111111111111111111111111111", "positions_angstrom": [[0.601, 4.192, 10.305], [0.858, 0.258, 6.63], [0.683, 7.931, 6.282], [0.767, 7.976, 7.912], [6.544, 2.534, 12.782], [5.648, 7.048, 6.536], [1.409, 3.101, 6.695], [4.242, 6.215, 12.426], [6.904, 7.275, 5.484], [2.852, 1.637, 11.954], [0.145, 9.42, 12.171], [8.52, 2.298, 8.157], [4.292, 2.052, 11.424], [5.687, 0.115, 11.976], [2.857, 6.079, 8.002], [2.555, 10.585, 12.342], [2.632, 6.442, 12.213], [5.85, 1.699, 11.649], [8.951, 7.536, 11.297], [1.924, 9.052, 10.254], [10.346, 3.455, 6.437], [1.143, 9.414, 5.748], [2.529, 2.621, 13.199], [9.416, 9.075, 11.169], [4.306, 6.373, 5.881], [8.108, 4.556, 6.936], [7.948, 8.412, 7.569], [8.141, 2.042, 5.684], [8.07, 9.872, 11.507], [7.728, 2.638, 9.544], [9.135, 5.095, 11.757], [2.287, 6.43, 10.62], [5.392, 6.664, 11.376], [8.178, 8.204, 5.948], [6.519, 9.521, 11.182], [1.36, 10.481, 8.153], [1.685, 6.778, 5.754], [1.88, 1.995, 10.701], [6.355, 9.409, 9.566], [2.246, 7.948, 12.686], [8.206, 0.493, 6.238], [6.148, 6.028, 7.685], [9.947, 3.764, 11.358], [6.993, 0.261, 7.333], [1.279, 3.888, 15.106], [1.745, 9.265, 11.867], [1.627, 2.932, 8.282], [8.802, 3.104, 6.761], [9.927, 9.383, 9.667], [5.395, 8.51, 7.266], [6.852, 3.969, 9.187], [8.901, 2.758, 10.671], [4.745, 6.442, 9.898], [9.749, 0.4, 6.752], [2.838, 5.842, 6.408], [1.869, 3.32, 9.787], [8.279, 6.148, 10.894], [6.783, 5.847, 11.449], [6.639, 9.308, 8.001], [1.596, 1.596, 6.062], [1.43, 3.774, 13.536], [2.412, 4.269, 6.122], [5.877, 8.153, 11.734], [6.622, 1.678, 10.19], [9.667, 7.594, 5.759], [8.064, 9.692, 5.243], [3.299, 5.793, 9.527], [0.899, 9.18, 9.003], [7.376, 5.182, 8.253], [8.346, 6.006, 9.275], [0.063, 3.275, 12.774], [3.23, 4.199, 9.825], [4.381, 6.411, 22.7], [4.051, 8.16, 24.511], [2.902, 9.911, 24.085], [6.86, 4.661, 24.465], [5.527, 6.091, 18.842], [9.304, 8.164, 24.508], [6.902, 9.914, 22.505], [8.152, 4.424, 20.08], [0.238, 1.161, 22.979], [3.022, 4.948, 20.416], [5.495, 4.66, 22.986], [6.172, 8.156, 20.799], [2.905, 2.91, 24.083], [1.607, 4.666, 24.461], [10.777, 6.682, 14.918], [6.908, 6.405, 22.503], [3.436, 2.577, 19.649], [6.845, 10.008, 20.381], [4.378, 2.911, 22.692], [4.377, 9.914, 22.7], [9.629, 6.414, 22.695], [1.606, 1.161, 24.451], [9.303, 4.666, 24.512], [1.917, 9.771, 20.343], [2.902, 8.05, 20.409], [8.158, 6.411, 24.088], [5.493, 1.163, 22.99], [9.301, 1.157, 24.507], [8.156, 2.912, 24.093], [4.9, 7.898, 16.387], [1.653, 2.915, 22.499], [1.652, 3.116, 20.293], [4.41, 4.459, 18.997], [6.908, 2.912, 22.507], [4.088, 4.396, 17.042], [9.629, 2.915, 22.703], [0.76, 1.068, 20.8], [9.72, 0.946, 19.256], [9.623, 9.911, 22.69], [6.862, 8.161, 24.457], [9.809, 4.808, 19.019], [1.653, 9.908, 22.498], [1.657, 6.411, 22.498], [6.905, 2.86, 20.405], [6.826, 6.267, 20.234], [4.047, 1.166, 24.511], [2.426, 3.45, 16.69], [2.905, 6.41, 24.086], [8.057, 8.308, 14.092], [4.424, 1.267, 18.404], [1.791, 6.49, 20.451], [2.773, 7.006, 16.648], [8.51, 6.709, 19.154], [2.015, 9.705, 15.585], [0.244, 4.665, 22.984], [0.4, 4.809, 20.858], [1.61, 8.163, 24.455], [5.705, 4.554, 20.89], [0.289, 8.144, 20.818], [8.156, 9.91, 24.087], [6.859, 1.165, 24.466], [9.899, 8.16, 18.999], [0.566, 9.871, 18.756], [4.049, 4.657, 24.506], [0.242, 8.165, 22.98], [5.491, 8.162, 22.987], [8.557, 9.568, 19.457], [5.673, 1.136, 20.842], [1.602, 4.025, 18.35], [-0.19, 2.818, 19.38], [10.148, 8.126, 16.639], [8.21, 1.283, 20.498], [1.252, 0.066, 15.755], [1.864, 5.231, 12.936], [10.493, 7.392, 15.783], [6.438, 10.349, 17.156], [8.735, 1.785, 17.649], [0.46, 0.9, 15.916], [8.376, 2.688, 15.666], [3.402, -0.042, 19.397], [6.142, 1.67, 14.706], [9.171, 3.982, 17.268], [8.762, 2.812, 16.825], [3.846, 7.444, 16.52], [0.588, 6.51, 18.764], [3.076, 1.647, 17.008], [5.653, 0.733, 16.597], [7.603, 7.296, 14.446], [7.314, 9.69, 16.672], [7.172, 6.262, 14.778], [5.794, 2.9, 18.741], [8.071, 3.928, 13.844], [6.052, -0.229, 18.483]]}, "run_times": ["melt and quench of 2 cells with the learned potential PET-MAD, 64 runs (165 atoms): 2,186 to 5,695 s each on 4 vCPUs (AMD EPYC, Intel Xeon).", "r²SCAN relaxation, 126 runs (165 atoms): 220 to 1,682 s each on 16 vCPUs (AMD EPYC, Intel Xeon).", "HSE06 single point, 4 runs (165 atoms): 579 to 944 s each on 16 vCPUs (AMD EPYC, Intel Xeon)."]}